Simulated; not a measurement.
{"formula": "Ga2Si2O7", "space_group": "C2/m", "property": "Bader charges", "method": {"name": "r²SCAN, with Bader's analysis of the density", "program": "our DFT code", "known_error": "In our tests on over 100 crystals, our DFT code's and VASP's mean charges of an element differed by 0.01 e in the median, and by about 0.3 e at most, in perchlorates, where our DFT code's match a calculation with all the electrons."}, "notes": ["Sites are numbered by element in the order of the structure's list, and are given only where an element's atoms differ by 0.05 e or more.", "A Bader charge is not an oxidation state: in a salt it's usually smaller, and in an alloy it also counts how the atoms share the space.", "Our own script averages the atoms' charges, and gives any maximum of the density on a bond between two like atoms of a non-metal or metalloid to those atoms.", "The remaining notes are on the crystal's structure and ground state.", "The gap in r²SCAN is typically 20 to 30% too narrow, by our tests."], "structure": {"cell": {"a": 6.279, "b": 8.074, "c": 4.669, "beta": 105.13}, "sites": [["Ga", "4g", 0, 0.3111, 0], ["Si", "4i", 0.2248, 0, 0.4043], ["O", "2c", 0, 0, 0.5], ["O", "4i", 0.4077, 0, 0.7284], ["O", "8j", 0.2305, 0.1667, 0.2092]], "relaxed_in": "r²SCAN", "starting_structure": "a calculated one from the Alexandria database"}, "values": {"mean_charges_e": {"Ga": 2.06, "Si": 3.34, "O": -1.54}, "charges_of_unlike_sites_e": {"O1": -1.7, "O2": -1.52, "O3": -1.52}, "mean_basin_volumes_Å3": {"Ga": 7.6, "Si": 2.7, "O": 13.4}}, "ground_state": {"method": "r²SCAN", "program": "our DFT code", "energy_above_hull_meV_per_atom": 60, "magnetic_order": "none"}, "notes_on_the_results": {"notes": ["The remaining notes are on the crystal's structure and ground state.", "Another structure of this formula, one from Alexandria in space group P2_1/c, lies 28 meV per atom below the crystal."]}, "run_times": {"this_property": ["Our DFT code, r²SCAN single point with Bader charges (11 atoms, 360 k-points): 28 s on 4 vCPUs (AMD EPYC)."]}}